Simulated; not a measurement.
{"formula": "V2WO8", "space_group": "Cm", "property": "Seebeck coefficient against doping and temperature", "of": {"carriers": "holes"}, "method": {"name": "Boltzmann equation at a constant relaxation time, on r²SCAN's bands with spin–orbit coupling", "program": "The DFT code and BoltzTraP2 26.3.1", "known_error": "In our only tests with gaps over 1 eV in r²SCAN, on three oxides and TiCoSb, whose gaps reach 2.2 eV, it fell short of all 14 measured coefficients, typically by a third. Our checks add no k-points between the lines that a note describes, so a value can occasionally be off by several times what they show, above all where many bands cross near an edge, as in a supercell."}, "notes": ["Each mass is that of one parabolic band with as many holes and the same conductivity or Seebeck coefficient.", "The values without an axis are for grains of all orientations side by side. In so low a symmetry the axes are the conductivity's principal ones, which are found anew at each doping and temperature.", "While one sign of carrier conducts, the coefficient depends on how the relaxation time changes with energy, and not on its length. The second set of values has scattering in proportion to the density of states, which in doped crystals missed measurements by more, nearly always falling short, and sometimes had the wrong sign.", "Doping only moves the Fermi level in the static crystal's bands, which is crude at 10²¹ per cm³. Phonon drag and polarons are left out, and whether the crystal can be so doped or so heated isn't calculated.", "The remaining notes are on the crystal's structure and ground state.", "The gap in r²SCAN is typically 20 to 30% too narrow, by our tests."], "caution": "Some of these results are doubtful; see the notes after them.", "structure": {"cell": {"a": 18.967, "b": 3.665, "c": 4.107, "beta": 90.12}, "sites": [["V", "2a", 0, 0, 0], ["V", "2a", 0.3792, 0, 0.2066], ["W", "2a", 0.1899, 0, 0.0252], ["O", "2a", 0.0007, 0, 0.6158], ["O", "2a", 0.0908, 0, 0.0978], ["O", "2a", 0.1898, 0, 0.6052], ["O", "2a", 0.2884, 0, 0.1023], ["O", "2a", 0.3777, 0, 0.5907], ["O", "2a", 0.4806, 0, 0.0955], ["O", "2a", 0.6894, 0, 0.1147], ["O", "2a", 0.8981, 0, 0.112]], "relaxed_in": "r²SCAN", "starting_structure": "a calculated one from the Alexandria database"}, "values": {"net_doping_per_cm3": [1e+18, 1e+19, 1e+20, 1e+21], "seebeck_coefficient_microvolt_per_K": {"300 K": [655, 456, 262, 98], "600 K": [748, 550, 353, 170], "900 K": [802, 605, 408, 218]}, "seebeck_coefficient_with_scattering_by_density_of_states_microvolt_per_K": {"300 K": [616, 418, 221, 56], "600 K": [692, 494, 296, 114], "900 K": [740, 546, 348, 160]}, "seebeck_coefficient_by_axis_microvolt_per_K": {"best conducting": {"300 K": [656, 458, 264, 106], "600 K": [755, 557, 360, 178], "900 K": [809, 611, 413, 222]}, "second": {"300 K": [650, 451, 255, 84], "600 K": [728, 530, 332, 147], "900 K": [776, 585, 388, 200]}, "third": {"300 K": [null, null, null, 77], "600 K": [743, 545, 348, 165], "900 K": [808, 612, 415, 230]}}, "conductivity_over_relaxation_time_1e18_per_ohm_m_s": {"300 K": [0.011, 0.11, 1.1, 11], "600 K": [0.01, 0.1, 1.0, 9.7], "900 K": [0.0093, 0.093, 0.92, 8.8]}, "conductivity_over_relaxation_time_by_axis_1e18_per_ohm_m_s": {"best conducting": {"300 K": [0.023, 0.23, 2.2, 22], "600 K": [0.021, 0.21, 2.1, 21], "900 K": [0.02, 0.2, 2.0, 19]}, "second": {"300 K": [0.0094, 0.094, 0.93, 8.1], "600 K": [0.0077, 0.077, 0.76, 6.6], "900 K": [0.0063, 0.063, 0.62, 5.6]}, "third": {"300 K": [null, null, null, 2.2], "600 K": [0.002, 0.02, 0.2, 1.8], "900 K": [0.0018, 0.018, 0.18, 1.7]}}, "undoped_seebeck_coefficient_microvolt_per_K": {"900 K": -231}, "undoped_seebeck_coefficient_with_scattering_by_density_of_states_microvolt_per_K": {"900 K": -548}, "undoped_seebeck_coefficient_by_axis_microvolt_per_K": {"best conducting": {"900 K": -769}, "second": {"900 K": 1005}, "third": {"900 K": -418}}, "undoped_conductivity_over_relaxation_time_1e18_per_ohm_m_s": {"900 K": 0.00056}, "undoped_conductivity_over_relaxation_time_by_axis_1e18_per_ohm_m_s": {"best conducting": {"900 K": 0.0011}, "second": {"900 K": 0.00048}, "third": {"900 K": 0.00015}}, "undoped_carriers_of_each_sign_per_cm3": {"900 K": 2.3e+16}, "fermi_level_below_the_valence_band_top_eV": {"300 K": [-0.14, -0.08, -0.01, 0.09], "600 K": [-0.33, -0.21, -0.09, 0.06], "900 K": [-0.54, -0.36, -0.18, 0.02]}, "conductivity_mass_in_electron_masses": {"300 K": [2.5, 2.5, 2.5, 2.6], "600 K": [2.7, 2.7, 2.7, 2.9], "900 K": [3.0, 3.0, 3.1, 3.2]}, "seebeck_mass_in_electron_masses": {"300 K": [3.5, 3.5, 3.5, 3.5], "600 K": [3.6, 3.6, 3.6, 3.7], "900 K": [3.7, 3.7, 3.7, 3.7]}, "highest_power_factor_over_relaxation_time_1e10_W_per_m_K2_s": {"300 K": 11, "600 K": 28, "900 K": 42}, "doping_at_that_power_factor_per_cm3": {"300 K": 6e+20, "600 K": 1e+21, "900 K": 1e+21}, "seebeck_coefficient_at_that_power_factor_microvolt_per_K": {"300 K": 132, "600 K": 170, "900 K": 218}, "gap_of_these_bands_eV": 1.62}, "ground_state": {"method": "r²SCAN", "program": "dft", "energy_above_hull_meV_per_atom": 23, "magnetic_order": "none"}, "notes_on_the_results": {"notes": ["The bands have a gap of 1.62 eV, against a gap of 1.62 eV without spin–orbit coupling.", "Within 0.3 eV of their top, the valence bands have maxima at the zone-boundary point k = (0.5, 0.5, −0.5) (one valley), at a point near k = (0, 0.48, 0.5) (2 valleys, 0.05 eV lower) and at the zone-boundary point k = (0.5, 0.5, −0.5) (2 valleys, 0.24 eV lower). Here k is in the reciprocal axes of the conventional cell. Valleys with a barrier of under 15 meV between them count as one. Where two bands cross, the interpolation can make the crossing look like a valley.", "The sums count the calculated bands' states within 1.2 eV of the band edges, with BoltzTraP2's limit on the Fermi function's argument (fd._FD_XMAX) set to 60. For the second set, our script finds the mean squared velocity at each energy in bins of 0.005 meV, on up to eight randomly shifted k-meshes.", "BoltzTraP2 interpolated the bands from 1,444 k-points that symmetry leaves distinct, and misses further points near the edges by about 1 meV. The crystal's lattice planes lie up to 9.5 Å apart, so each k-point near a band edge was put on a line of 16 across the zone, at right angles to those planes. As a check, the sums were repeated with lines of half as many, and with a Fourier series that is smoother from one line to the next, each time with other random shifts. That changes the given tables of Seebeck coefficients and conductivities by 4% or less, with a coefficient's size taken as at least 86 μV/K and at most 500. Any that it changes by over 5%, or doesn't give, is null, as is an axis's coefficient wherever its conductivity is. So is any mass or power factor that rests on one, or itself changes by over 10%, or whose best doping isn't settled.", "The undoped values hang on the gap, and the coefficient above all on the assumption that electrons and holes have the same relaxation time. At 900 K they hold only for a perfect crystal, since a real one's defects can outnumber so few carriers. At 300 and 600 K so few carriers cross the gap that they aren't given.", "The highest power factor is sought among the dopings of 10¹⁷ to 10²¹ per cm³ that give the coefficient the carriers' own sign, and leave the Fermi level within 0.5 eV of the gap. At 600 and 900 K it is still rising at one of those limits."]}, "run_times": {"this_property": ["r²SCAN+SOC single point with band energies, 3 runs (11 atoms, 60 k-points): from 13 s (bands at 14 k-points) to 37 s (bands at 244 k-points) on 16 vCPUs (AMD EPYC), summing to 70 s.", "r²SCAN+SOC single point with band energies, 5 runs (11 atoms, 60 k-points): from 2.3 min (bands at 232 k-points) to 10 min (bands at 231 k-points) on 4 vCPUs (Intel Xeon), summing to 25 min.", "BoltzTraP2, band interpolation and Boltzmann transport, 3 runs (11 atoms, 18 bands): from 40 s (731 irreducible k-points) to 58 s (1,444 irreducible k-points) on 4 vCPUs (AMD EPYC), summing to 2.5 min.", "BoltzTraP2, band interpolation and search for valleys (11 atoms, 18 bands, 291 irreducible k-points): 10 s on 4 vCPUs (AMD EPYC).", "Together these used 2.2 vCPU-hours."]}}